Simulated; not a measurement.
{"series": "A metal's adatom takes a ligand from the terrace and desorbs (the metal and its face: Mo on Mo(110); the atoms of that element that it already has: 0; its other ligands, which are O atoms: 2; the atoms of that element on the cell's terrace: 4)", "what_changes": "the element that it takes", "about": "These values are gathered from the members' own records, and the series may have further members that aren't given here. A pair of members is compared in the methods that have both. The methods disagree on it if two put it in opposite orders, each by more than any stated margin, and it's otherwise too close to tell if one is within that margin. Signs are counted likewise. A percentage is null where the mean size is within the margin. Agreement between methods doesn't show that they're right.", "quantities": [{"quantity": "the barrier to the ligand's uptake, from the lowest earlier minimum, in eV", "methods_and_checks": ["Plane-wave PAW DFT on slabs in the DFT code, with no zero-point terms. A learned potential proposed the structures, r²SCAN+rVV10 converged them, and any other method is a single point on those. This sort of step hasn't been checked against measurements. In a related check of 14 measured bonds of H, O, Cl and I atoms to metals, r²SCAN+rVV10 overbound by a mean 12% (28% in the four with a halogen), where RPBE erred by 5%. RPBE has no dispersion term, so can put a state that dispersion binds, as it does a large adsorbed molecule, far too high. The methods' agreement is therefore also counted without it. Each member's path starts from just one arrangement. So a difference of several tenths of an eV, or as much as a barrier itself, may only reflect the side from which the ligand comes, or a missed path."], "members": [{"member": "F", "note": "Its own record lists a doubt. It counts from a form of the surface 0.24 eV below the prepared one. One of its adsorbed product's ligands still sits in a hollow of the terrace.", "r²SCAN+rVV10": 0.77, "rev-vdW-DF2": 0.67, "RPBE": 0.57}, {"member": "Cl", "note": "Its own record lists a doubt. One of its adsorbed product's ligands still sits in a hollow of the terrace. The barrier counts from before a move of 1.5 Å to the path's start, whose own saddle wasn't located. Its path ends 0.27 eV above the lowest adsorbed product found. ", "r²SCAN+rVV10": 0.6, "rev-vdW-DF2": 0.58, "RPBE": 0.32}], "agreement": {"margin": 0.03, "all methods but RPBE": {"on_each_member's_sign": {"agree": 2, "disagree": 0}, "on_each_pair's_order": {"agree": 1, "disagree": 0}}, "all methods": {"on_each_member's_sign": {"agree": 2, "disagree": 0}, "on_each_pair's_order": {"agree": 1, "disagree": 0}}, "rev-vdW-DF2 against r²SCAN+rVV10": {"on_each_member's_sign": {"agree": 2, "disagree": 0}, "on_each_pair's_order": {"agree": 1, "disagree": 0}, "mean_difference": -0.06, "mean_absolute_difference_as_percent_of_the_mean_size": 8.8, "mean_absolute_difference_in_changes_between_members_as_percent_of_their_mean_size": 47.1}, "RPBE against r²SCAN+rVV10": {"on_each_member's_sign": {"agree": 2, "disagree": 0}, "on_each_pair's_order": {"agree": 1, "disagree": 0}, "mean_difference": -0.24, "mean_absolute_difference_as_percent_of_the_mean_size": 35.0, "mean_absolute_difference_in_changes_between_members_as_percent_of_their_mean_size": 47.1}}}, {"quantity": "the reaction energy of the ligand's uptake, to the lowest adsorbed product found, in eV", "methods_and_checks": ["Plane-wave PAW DFT on slabs in the DFT code, with no zero-point terms. A learned potential proposed the structures, r²SCAN+rVV10 converged them, and any other method is a single point on those. This sort of step hasn't been checked against measurements. In a related check of 14 measured bonds of H, O, Cl and I atoms to metals, r²SCAN+rVV10 overbound by a mean 12% (28% in the four with a halogen), where RPBE erred by 5%. RPBE has no dispersion term, so can put a state that dispersion binds, as it does a large adsorbed molecule, far too high. The methods' agreement is therefore also counted without it."], "members": [{"member": "F", "note": "Its own record lists a doubt. It counts from a form of the surface 0.24 eV below the prepared one. One of its adsorbed product's ligands still sits in a hollow of the terrace.", "r²SCAN+rVV10": 0.11, "rev-vdW-DF2": 0.0, "RPBE": -0.23}, {"member": "Cl", "note": "Its own record lists a doubt. One of its adsorbed product's ligands still sits in a hollow of the terrace.", "r²SCAN+rVV10": 0.17, "rev-vdW-DF2": 0.16, "RPBE": 0.02}], "agreement": {"margin": 0.03, "all methods but RPBE": {"on_each_member's_sign": {"agree": 1, "disagree": 0, "too_close_to_tell": 1}, "on_each_pair's_order": {"agree": 1, "disagree": 0}}, "all methods": {"on_each_member's_sign": {"agree": 0, "disagree": 1, "too_close_to_tell": 1}, "on_each_pair's_order": {"agree": 1, "disagree": 0}}, "rev-vdW-DF2 against r²SCAN+rVV10": {"on_each_member's_sign": {"agree": 1, "disagree": 0, "too_close_to_tell": 1}, "on_each_pair's_order": {"agree": 1, "disagree": 0}, "mean_difference": -0.06, "mean_absolute_difference_as_percent_of_the_mean_size": 42.9, "mean_absolute_difference_in_changes_between_members_as_percent_of_their_mean_size": 166.7}, "RPBE against r²SCAN+rVV10": {"on_each_member's_sign": {"agree": 0, "disagree": 1, "too_close_to_tell": 1}, "on_each_pair's_order": {"agree": 1, "disagree": 0}, "mean_difference": -0.245, "mean_absolute_difference_as_percent_of_the_mean_size": 175.0, "mean_absolute_difference_in_changes_between_members_as_percent_of_their_mean_size": 316.7}}}, {"quantity": "the desorption energy of the lowest adsorbed product found, in eV", "methods_and_checks": ["Plane-wave PAW DFT on slabs in the DFT code, with no zero-point terms. A learned potential proposed the structures, r²SCAN+rVV10 converged them, and any other method is a single point on those. This sort of step hasn't been checked against measurements. In a related check of 14 measured bonds of H, O, Cl and I atoms to metals, r²SCAN+rVV10 overbound by a mean 12% (28% in the four with a halogen), where RPBE erred by 5%. RPBE has no dispersion term, so can put a state that dispersion binds, as it does a large adsorbed molecule, far too high. The methods' agreement is therefore also counted without it."], "members": [{"member": "F", "note": "Its own record lists a doubt. One of its adsorbed product's ligands still sits in a hollow of the terrace.", "r²SCAN+rVV10": 5.82, "rev-vdW-DF2": 5.37, "RPBE": 3.82}, {"member": "Cl", "note": "Its own record lists a doubt. One of its adsorbed product's ligands still sits in a hollow of the terrace.", "r²SCAN+rVV10": 6.06, "rev-vdW-DF2": 5.55, "RPBE": 3.67}], "agreement": {"margin": 0.03, "all methods but RPBE": {"on_each_member's_sign": {"agree": 2, "disagree": 0}, "on_each_pair's_order": {"agree": 1, "disagree": 0}}, "all methods": {"on_each_member's_sign": {"agree": 2, "disagree": 0}, "on_each_pair's_order": {"agree": 0, "disagree": 1}}, "rev-vdW-DF2 against r²SCAN+rVV10": {"on_each_member's_sign": {"agree": 2, "disagree": 0}, "on_each_pair's_order": {"agree": 1, "disagree": 0}, "mean_difference": -0.48, "mean_absolute_difference_as_percent_of_the_mean_size": 8.1, "mean_absolute_difference_in_changes_between_members_as_percent_of_their_mean_size": 25.0}, "RPBE against r²SCAN+rVV10": {"on_each_member's_sign": {"agree": 2, "disagree": 0}, "on_each_pair's_order": {"agree": 0, "disagree": 1}, "mean_difference": -2.2, "mean_absolute_difference_as_percent_of_the_mean_size": 37.0, "mean_absolute_difference_in_changes_between_members_as_percent_of_their_mean_size": 162.5}}}, {"quantity": "the reaction energy, to the product in the gas, in eV", "methods_and_checks": ["Plane-wave PAW DFT on slabs in the DFT code, with no zero-point terms. A learned potential proposed the structures, r²SCAN+rVV10 converged them, and any other method is a single point on those. This sort of step hasn't been checked against measurements. In a related check of 14 measured bonds of H, O, Cl and I atoms to metals, r²SCAN+rVV10 overbound by a mean 12% (28% in the four with a halogen), where RPBE erred by 5%. RPBE has no dispersion term, so can put a state that dispersion binds, as it does a large adsorbed molecule, far too high. The methods' agreement is therefore also counted without it."], "members": [{"member": "F", "note": "Its own record lists a doubt. It counts from a form of the surface 0.24 eV below the prepared one. One of its adsorbed product's ligands still sits in a hollow of the terrace.", "r²SCAN+rVV10": 5.92, "rev-vdW-DF2": 5.37, "RPBE": 3.58}, {"member": "Cl", "note": "Its own record lists a doubt. One of its adsorbed product's ligands still sits in a hollow of the terrace.", "r²SCAN+rVV10": 6.22, "rev-vdW-DF2": 5.71, "RPBE": 3.69}], "agreement": {"margin": 0.03, "all methods but RPBE": {"on_each_member's_sign": {"agree": 2, "disagree": 0}, "on_each_pair's_order": {"agree": 1, "disagree": 0}}, "all methods": {"on_each_member's_sign": {"agree": 2, "disagree": 0}, "on_each_pair's_order": {"agree": 1, "disagree": 0}}, "rev-vdW-DF2 against r²SCAN+rVV10": {"on_each_member's_sign": {"agree": 2, "disagree": 0}, "on_each_pair's_order": {"agree": 1, "disagree": 0}, "mean_difference": -0.53, "mean_absolute_difference_as_percent_of_the_mean_size": 8.7, "mean_absolute_difference_in_changes_between_members_as_percent_of_their_mean_size": 13.3}, "RPBE against r²SCAN+rVV10": {"on_each_member's_sign": {"agree": 2, "disagree": 0}, "on_each_pair's_order": {"agree": 1, "disagree": 0}, "mean_difference": -2.43, "mean_absolute_difference_as_percent_of_the_mean_size": 40.1, "mean_absolute_difference_in_changes_between_members_as_percent_of_their_mean_size": 63.3}}}]}